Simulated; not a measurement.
{"formula": "MoSeS", "space_group": "R3m", "property": "point defect", "of": {"defect": "interstitial S"}, "method": {"name": "HSE06 supercell at one k-point, with the atoms held where r²SCAN+rVV10 left them after a search in PBEsol, and corrected for its size", "program": "VASP 6.6.1, with our DFT code for the band gap and the permittivities, and pydefect 0.10.1 for the correction", "known_error": "This sort of defect wasn't checked systematically, but donors' levels deeper than 0.1 eV were 0.3 eV from measured ones on average, and anion vacancies' 0.5 eV."}, "notes": ["Charges from +2 to −2 were calculated, in a supercell of 48 atoms whose images lie 9.8 Å apart. There, at one mean-value k-point, away from Γ, VASP relaxed 16 defect structures with PBEsol, and then, with r²SCAN+rVV10, the best at each charge that the defect held. A relaxation stops, often at its first step in the second functional, once it is predicted to gain under 4 meV more in the first or 8 meV in the second, and that gain is counted. One that runs out of steps may have up to 50 meV left. The size correction (after Kumagai and Oba) uses a static permittivity of 6.6 to 16.0 by axis.", "Only its likeliest places were calculated, so a lower one may have been missed. Only the nearest neighbours are listed, so longer bonds may be left out."], "caution": "The crystal's structure or ground state is in some doubt; see the notes after the results.", "structure": {"cell": {"a": 3.24, "c": 19.014}, "sites": [["Mo", "3a", 0, 0, 0], ["Se", "3a", 0, 0, 0.4223], ["S", "3a", 0, 0, 0.2534]], "relaxed_in": "r²SCAN+rVV10", "starting_structure": "a calculated one from the Open Quantum Materials Database"}, "values": {"host_band_gap_eV": 1.37, "stable_charges": [0], "transition_levels": []}, "ground_state": {"method": "r²SCAN+rVV10", "program": "our DFT code", "energy_above_hull_meV_per_atom": 7, "magnetic_order": "none"}, "notes_on_the_results": {"notes": ["VASP then ran HSE06 on four of the defect's structures and on the perfect cell, with the atoms held. Those are the states that were stable in r²SCAN or might become so, and the hybrid hasn't tested any other charge. The valence-band top is the perfect cell's highest level, moved by r²SCAN's step from its k-point to the true top, and the gap of 1.4 eV is HSE06's by our DFT code.", "The defect is neutral at every Fermi level, with no level found in the gap. No positive state was found to be stable in the gap (though the crossing (+1/0) lies only 0.19 eV inside the valence band). No negative state was found to be stable in the gap (though the crossing (0/−1) lies only 0.08 eV inside the conduction band).", "Counting from the valence-band top, the study from r²SCAN+rVV10's energies, in the same gap, has no level in the gap.", "At a charge of 0, it has 1 S at 1.88 Å.", "The remaining notes are on the crystal's structure and ground state.", "At its size, the gap in r²SCAN+rVV10 is typically 20 to 40% too narrow, by our tests, and can be under half the real one."]}, "run_times": {"this_property": ["Our DFT code, r²SCAN single point, 2 runs (3 atoms): 4 s (196 k-points) and 4 s (722 k-points) on 4 vCPUs (AMD EPYC).", "Our DFT code, r²SCAN single point with band energies, 3 runs (3 atoms): from 3 s (196 k-points, bands at 37 k-points) to 7 s (432 k-points, bands at 4 k-points) on 4 vCPUs (AMD EPYC), summing to 15 s.", "Our DFT code, HSE06 single point with band energies (3 atoms, 432 k-points, bands at 3 k-points): 31 s on 16 vCPUs (AMD EPYC).", "Our DFT code, r²SCAN DFPT Γ-point phonons, permittivity and Born charges with their ground state (3 atoms, 338 k-points, further k-points of its own for the field's response): 37 s on 4 vCPUs (AMD EPYC).", "pydefect, finite-size charge corrections, 18 runs: 2 to 3 s each on 4 vCPUs (AMD EPYC), summing to 41 s.", "Its runs, timed or not, include those on the perfect crystal, and the semilocal search for the defect's structures."]}}